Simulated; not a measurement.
{"formula": "Ho2Ru2O7", "space_group": "Fd-3m", "property": "electric field gradients and quadrupole couplings", "method": {"name": "r²SCAN", "program": "our DFT code", "known_error": "In our tests on 74 crystals, none a known magnet or with a U, 83 quadrupole couplings lay typically 10% from the measured ones, but small ones can be far off, and in four salts with nearly degenerate d orbitals Fe's Mössbauer splittings were mostly 1.6 to 3 times too large."}, "notes": ["The gradients are for atoms at rest. Vzz is the tensor's principal value of largest size. A coupling is the size of eQVzz/h, for the isotope's tabulated quadrupole moment Q (Stone, IAEA, INDC(NDS)-0833, 2021). A site's number counts its element's sites in the structure's order.", "Any hyperfine field from the 4f moments of Ho is left out.", "The remaining notes are on the crystal's structure and ground state.", "Ho is calculated as trivalent, with its 4f electrons held in the core, so their moment and levels are left out. Its PAW file is pslibrary's, regenerated with an added f projector that was set by agreement with VASP.", "r²SCAN can choose the wrong magnetic order, or give one to a crystal that really has none."], "caution": "The crystal's structure or ground state is in some doubt; see the notes after the results.", "values": {"sites": {"Ho": {"Vzz_1e21_V_per_m2": null}, "Ru": {"Vzz_1e21_V_per_m2": -15.3, "asymmetry": 0.04, "isotope": "101Ru", "quadrupole_coupling_size_MHz": 171, "highest_NQR_line_MHz": 51.2}, "O1": {"Vzz_1e21_V_per_m2": -0.138, "asymmetry": 0.12, "Vzz_axis": "along ⟨100⟩", "isotope": "17O", "quadrupole_coupling_size_MHz": 0.086, "highest_NQR_line_MHz": 0.026}, "O2": {"Vzz_1e21_V_per_m2": 5.82, "asymmetry": 0.64, "Vzz_axis": "along ⟨110⟩", "isotope": "17O", "quadrupole_coupling_size_MHz": 3.6, "highest_NQR_line_MHz": 1.01}}}, "structure": {"origin_choice": 2, "cell": {"a": 10.108}, "sites": [["Ho", "16c", 0, 0, 0], ["Ru", "16d", 0.5, 0.5, 0.5], ["O", "8a", 0.125, 0.125, 0.125], ["O", "48f", 0.4125, 0.125, 0.125]], "relaxed_in": "r²SCAN", "starting_structure": "a measured one from the Crystallography Open Database"}, "ground_state": {"method": "r²SCAN", "program": "our DFT code", "energy_above_hull_meV_per_atom": 0, "magnetic_order_without_4f_moments": "antiferromagnetic", "kind_of_order_is_decided_in_this_method": false}, "notes_on_the_results": {"notes": ["In 10²¹ V/m², Vzz comes out as −25.7 (asymmetry 0.07) at Ho. That isn't given as a value, since the 4f electrons are frozen as a round shell, which leaves out their own gradient.", "By Löwdin's projections, O1's p orbital along the axis of Vzz holds 1.67 electrons, and the two across it 1.67 each on average; O2's p orbital along the axis of Vzz holds 1.55 electrons, and the two across it 1.70 each on average. These counts move charge from anions to cations, so they compare only between sites with like neighbours, and to about 0.03 electron. In our tests an imbalance of under 0.2 electron followed the gradient poorly.", "The structure's symmetry would allow no gradient at O1, but the magnetic order, or a distortion too slight to be shown, breaks that symmetry.", "The gradients are those of the magnetic state, whose order, uneven filling of the orbitals or slight distortion can give a site a gradient or an asymmetry that the structure's symmetry forbids. Where it makes a site's atoms differ, the largest is given. Vzz runs from +5.62 to +5.82 at O2. An NQR line leaves out the hyperfine field of that order, which would split it.", "The remaining notes are on the crystal's structure and ground state.", "The magnetic order is undecided, since the states that were compared may fill their orbitals differently.", "In its magnetic order, a distortion shifts atoms by up to 0.02 Å, which is averaged out in the structure that is given.", "Without a U, the gap in r²SCAN of a compound with moments on an open d shell can be several times too narrow.", "The ground state leaves out spin–orbit coupling, which is strong on Ru, and can change or remove the moments, and with them the order and any gap."]}, "run_times": {"this_property": ["Our DFT code, r²SCAN single point with electric field gradients (44 atoms, 72 k-points, spin-polarised): 84 s on 16 vCPUs (AMD EPYC).", "Our DFT code, r²SCAN single point (44 atoms, 72 k-points, spin-polarised): 1.8 min on 16 vCPUs (AMD EPYC).", "Together these used 51 vCPU-minutes."]}}